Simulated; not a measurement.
{"formula": "CuFeO3", "space_group": "R-3", "property": "surface energy and band edges", "of": {"face": "(0 0 0 1)", "termination": "Cu, with 3 O at 0.95 Å beneath it as cut"}, "method": {"name": "r²SCAN+U (U = 2.5 eV on Fe) on a slab, with HSE06 for the band edges that are marked so", "program": "dft"}, "notes": ["The cut breaks 27.9 Cu–O (2.01 Å) bonds per nm², for the two new faces together.", "With a U, the d or f electrons at a face may have several states, and no other was sought.", "The slab is bare and stoichiometric. A learned potential (PET-OMat) chose its cut and starting positions, from which r²SCAN+U relaxed it, with its middle held.", "The remaining notes are on the crystal's structure and ground state.", "r²SCAN binds monovalent Cu in oxides too weakly against divalent Cu and the metal, by about 0.1 eV for each Cu atom in our test against measurement. So it makes Cu₂O unstable against CuO and Cu, though the real one is stable.", "r²SCAN+U can choose the wrong magnetic order, or give one to a crystal that really has none."], "caution": "Some of these results are doubtful; see the notes after them.", "structure": {"cell": {"a": 4.985, "c": 13.601}, "sites": [["Cu", "6c", 0, 0, 0.1534], ["Fe", "6c", 0, 0, 0.3563], ["O", "18f", 0.0026, 0.3066, 0.7504]], "relaxed_in": "r²SCAN+U (U = 2.5 eV on Fe)", "starting_structure": "a calculated one, made by putting other elements into a structure from the Materials Project or the Crystallography Open Database and relaxing it with the learned potential PET-OMat", "slab": {"atoms": 50, "thickness_A": 22.7, "surface_cell": {"a": 4.98, "b": 4.98, "gamma": 120.0}}}, "values": {"surface_energy_J_per_m2": null, "ionisation_energy_eV": null, "electron_affinity_eV": null}, "ground_state": {"method": "r²SCAN+U", "program": "dft", "energy_above_hull_meV_per_atom": 32, "magnetic_order": "ferrimagnetic"}, "notes_on_the_results": {"notes": ["The slab, or the cell that it's set against, may not have kept the crystal's state of spins and orbitals, since the slab has under a quarter of that cell's gap. So its figures are unreliable, and none is given as a value.", "The remaining notes are on the crystal's structure and ground state.", "The crystal has moments on Cu, which has no U, and in our tests on such compounds the gap in r²SCAN+U was typically a third of HSE06's."], "on_the_method": {"known_error": "None applies, since it gives no value."}}, "run_times": {"this_property": ["The learned potential PET-OMat, first guess at the structure, which DFT may not use (10 atoms): 12 s on 4 vCPUs (Intel Xeon).", "The learned potential PET-OMat, screening and relaxations of candidate slabs, 3 runs (at most 96 atoms): from 61 s (1 face) to 2.8 min (14 faces) on 16 vCPUs, summing to 4.9 min.", "r²SCAN+U relaxation in a fixed cell (30 atoms, 25 k-points, spin-polarised, cell with vacuum, 6 steps): 1.8 min on 4 vCPUs (Intel Xeon Platinum 8124M).", "r²SCAN+U relaxation in a fixed cell, 6 runs (spin-polarised, cell with vacuum): from 54 s (50 atoms, 25 k-points, 4 steps) to 3.9 min (30 atoms, 25 k-points, 11 steps) on 16 vCPUs (Intel Xeon), summing to 15 min.", "r²SCAN+U single point, 5 runs (spin-polarised): from 47 s (10 atoms, 288 k-points) to 4.4 min (10 atoms, 2,178 k-points) on 4 vCPUs, summing to 8.8 min.", "r²SCAN+U single point, 7 runs (spin-polarised, cell with vacuum): from 17 s (30 atoms, 12 k-points) to 3.9 min (50 atoms, 121 k-points) on 16 vCPUs (Intel Xeon), summing to 12 min.", "r²SCAN+U single point with band energies, 2 runs (50 atoms, 36 k-points, spin-polarised, cell with vacuum): 68 s (bands at 14 k-points) and 4.3 min (bands at 38 k-points) on 16 vCPUs (Intel Xeon).", "r²SCAN+U single point with band energies, 2 runs (10 atoms, bands at 1 k-point, spin-polarised): 12 s (81 k-points) and 21 s (6×6×6 k-mesh) on 4 vCPUs (Intel Xeon).", "HSE06 single point with band energies (10 atoms, 81 k-points, bands at 11 k-points, spin-polarised): 41 s on 16 vCPUs (Intel Xeon).", "HSE06 single point, 3 runs (30 atoms, spin-polarised, cell with vacuum): from 2.4 min (12 k-points) to 6.4 min (20 k-points) on 16 vCPUs, summing to 12 min.", "Together these used 14 vCPU-hours.", "These runs were for 3 cuts of its faces together."]}}